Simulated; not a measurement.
{"step": "MoN(CO)2* → MoN(CO)* + CO*", "face": "Mo(110)", "about": "Part of a network of reactions for the thermal atomic layer deposition of Mo on itself. The slab was cut from the crystal at rev-vdW-DF2's lattice (a = 3.149 Å), and is 6.7 Å thick, with its lowest 50% of atoms held. In rev-vdW-DF2's tests of this slab with Cl, CO and an adatom, a finer k-mesh than the energies' moved an energy of adsorption by up to 0.03 eV (1.5%), a wider cell (where the site was the same) by 0.02 eV (0.8%), and more held layers by 0.02 eV (0.9%), where the percentages are of those energies' mean size. ", "method": "Plane-wave PAW DFT in our DFT code. rev-vdW-DF2 made the structures and vibrations, from starts that learned potentials proposed, and r²SCAN+rVV10, optB88-vdW and RPBE are single points on those structures. optB88-vdW is close kin to rev-vdW-DF2, so their agreement shows little, and RPBE has no dispersion, so it binds large fragments too weakly. A star marks what is adsorbed. Each fragment is alone in its cell on a clean face, where a film that grows is crowded and rough. Energies are electronic, with no zero-point energy unless they say so. The slab is Mo64, with its lowest 32 atoms held, in a cell of 1.12 nm² by 22.5 Å, with a dipole correction. Its k-mesh is 2×2 shifted for structures and 3×3 for energies, which are extrapolated from a Gaussian smearing of 0.2 eV. Each energy had a search for lower electronic states. rev-vdW-DF2's also tested for a magnet, and the other methods have spin only where it found one. Wavenumbers are with the slab held still, so by the reduced mass the stretch of a bond to one of its atoms is too low, by up to about half where that atom is much the lighter. Reactants and products are each at their lowest found, and apart, from runs that aren't among those timed here. Atoms count as bonded within 1.22 times the sum of their covalent radii plus 0.1 Å, and hollows of different stacking aren't told apart.", "search": "The learned potential PET-MAD began 18 scans and 40 guesses with the bonds half made, and refined the lowest, which it also tried at 24 other places. Another learned potential climbed from 32 copies of the lowest tops. DFT tried 1 of the lowest paths, and a lower one may exist. Moves between sites and conformers are taken to be faster than the step. One calculator jumped between all these structures, which is the likely cause of any warning on its trajectory's energy.", "known_errors": ["Against 15 barriers of small molecules on Ru, Rh, Ir and NiAl, derived from measurements (three are those of functionals that match molecular beams, one of them RPBE), the mean absolute error was 0.41 eV (46% of the mean size) in rev-vdW-DF2, 0.50 (55%) in r²SCAN+rVV10, 0.35 (39%) in optB88-vdW and 0.16 (18%) in RPBE. On average rev-vdW-DF2 put the 7 from the gas 0.56 eV (77%) too low, the 5 splittings on the surface 0.29 eV (31%) too low and the 3 recombinations 0.28 eV (22%) too high. In rev-vdW-DF2, 29 differences between them of over 0.2 eV (0.87 on average) were 58% off, and 86% had the right sign. So rev-vdW-DF2 missed our pass mark (0.2 eV and 25%, with differences under 50% off and 85% right in sign). RPBE met it. Trends between faces are barely tested. No measured case had a halogen, a precursor or a large ligand, or was on Mo or a silicide.", "In all 26 whole reactions that were checked against tabulated enthalpies (of metal halides, carbonyls and RuO₄), all four methods put the way from the gaseous precursor to the film too far uphill, by a mean 1.6 to 1.9 eV a molecule (47% to 57% of the mean size). Their spread doesn't show this error, and how it's shared among the steps is unknown.", "A random 162 steps were searched again on PET-MAD alone, about three times as hard and from another seed. In rev-vdW-DF2 its top was over 0.1 eV lower (about 14% of a typical barrier) in 24, and that much higher in 11. Only 10 of the lower ones were converged saddles that lead to the products, and those were at most 0.5 eV lower.", "As a test of the program alone, VASP made r²SCAN+rVV10 single points on the same structures for 1099 steps of smaller fragments without spin. Its barriers differed from our DFT code's by a mean 0.004 eV (0.6% of their mean size), and by at most 0.03."], "outcome": "The top is a saddle that was converged on DFT's forces, with a negative curvature along its mode. DFT relaxations from its two sides gave the structures before and after it. Those could stop at 0.05 eV/Å, so either may be a shelf and no true minimum.", "top_above_the_reactants_eV": {"rev-vdW-DF2": 0.34, "r²SCAN+rVV10": 0.34, "optB88-vdW": 0.31, "RPBE": 0.3, "range": "0.04 eV, 12% of their mean size (0.03 eV without RPBE)"}, "reaction_energy_eV": {"rev-vdW-DF2": 0.28, "r²SCAN+rVV10": 0.24, "optB88-vdW": 0.19, "RPBE": 0.05, "range": "0.23 eV, 121% of their mean size (0.09 eV without RPBE)", "signs": "agree"}, "rates": {"about": "By transition-state theory, at kT/h over the highest in free energy of the top and the two sides, with no tunnelling, diffusion or count of equivalent paths. Where two fragments meet, a constant is per site, and is to be multiplied by both coverages. The adsorbate's atoms vibrate harmonically on a rigid slab, with imaginary modes and those under 50 cm⁻¹ raised to that, which understates the entropy of what is loosely bound.", "°C": [200, 300, 400], "forward": {"rev-vdW-DF2_zero_point_change_to_the_top_eV": 0.0, "rev-vdW-DF2_prefactor_over_the_top_at_300_°C_per_s": "6.5e+12", "log10_rate_constant_per_s": {"rev-vdW-DF2": [9.2, 9.8, 10.3], "r²SCAN+rVV10": [9.2, 9.9, 10.3], "optB88-vdW": [9.5, 10.1, 10.5], "RPBE": [9.7, 10.3, 10.7], "range": [0.5, 0.5, 0.4], "range_without_RPBE": [0.3, 0.3, 0.2]}}, "backward": {"rev-vdW-DF2_zero_point_change_to_the_top_eV": -0.04, "rev-vdW-DF2_prefactor_over_the_top_at_300_°C_per_s": "1.2e+12", "log10_rate_constant_per_s": {"rev-vdW-DF2": [11.8, 11.9, 11.9], "r²SCAN+rVV10": [11.4, 11.5, 11.6], "optB88-vdW": [11.2, 11.3, 11.5], "RPBE": [9.8, 10.3, 10.5], "range": [2.0, 1.6, 1.4], "range_without_RPBE": [0.6, 0.6, 0.4]}}}, "in_rev-vdW-DF2": {"apart": {"MoN(CO)2*": "Mo to 4 Mo; C to 3 Mo (×2); O to 1 Mo; N to 3 Mo", "MoN(CO)*": "Mo to 4 Mo; C to 1 Mo; N to 3 Mo", "CO*": "C to 2 Mo; O to 1 Mo"}, "along_the_path": {"before": {"eV_against_the_top_on_the_structures_mesh": -0.31, "parting_Mo1–C4_Å": 2.08, "bonded": "Mo to 4 Mo; C to 3 Mo (×2); O to 1 Mo; N to 3 Mo"}, "top": {"eV_against_the_top_on_the_structures_mesh": 0.0, "parting_Mo1–C4_Å": 2.81, "bonded": "Mo to 4 Mo; C to 3 Mo (×2); O to 1 Mo; N to 3 Mo"}, "after": {"eV_against_the_top_on_the_structures_mesh": -0.04, "parting_Mo1–C4_Å": 3.23, "bonded": "Mo to 4 Mo; C to 3 Mo (×2); O to 1 Mo; N to 3 Mo"}}, "at_the_top": {"bonds_to_the_slab_Å": {"Mo1–Mo(s)": [2.46, 2.51, 2.84, 2.96], "C2–Mo(s)": [2.1, 2.28, 2.32], "C4–Mo(s)": [2.0, 2.24, 2.68], "O5–Mo(s)": [2.28], "N6–Mo(s)": [2.05, 2.07, 2.1]}, "own_bonds_Å": {"Mo1–C2": 2.35, "Mo1–O3": 2.08, "C2–O3": 1.3, "C4–O5": 1.24, "Mo1–N6": 2.1}, "bader_charge_e": -2.58, "bader_charges_e": {"Mo1": 0.8, "C2": -0.07, "O3": -1.07, "C4": 0.16, "O5": -1.1, "N6": -1.29}, "work_function_eV": {"clean": 4.84, "with_it": 4.92}, "d_band_centre_of_the_bonded_atoms_when_clean_eV": -0.21, "largest_move_of_a_slab_atom_Å": 0.25, "wavenumbers_cm-1": "96i 112 139 152 179 189 220 248 316 362 380 412 438 440 504 512 1201 1470", "structure_Å": "Mo1 0.00 0.00 1.90; C2 -0.45 2.28 1.57; O3 -0.49 1.81 2.79; C4 2.78 -0.11 1.57; O5 3.45 0.66 2.28; N6 0.26 -2.00 1.33; Mo(s) -1.07 -1.20 -0.03; Mo(s) -1.89 1.34 0.06; Mo(s) 1.89 -1.29 0.22; Mo(s) 0.93 1.27 0.01; Mo(s) -0.02 3.78 0.16; Mo(s) 4.59 -1.32 0.00; Mo(s) 3.64 1.36 0.11; Mo(s) 0.05 -3.67 0.17"}}, "run_times": ["a search for a fragment's poses with the learned potential PET-MAD (70 atoms): 511 s on 16 vCPUs (AMD EPYC).", "a search for a step's saddles with the learned potential PET-MAD (70 atoms): 774 s on 16 vCPUs (AMD EPYC).", "rev-vdW-DF2 search for a saddle and its ends in our DFT code, with the learned potential PET-MAD choosing the steps (70 atoms): 469 s on 16 vCPUs (AMD EPYC).", "rev-vdW-DF2 relaxation of a slab in our DFT code (64 atoms): 29 s on 16 vCPUs (AMD EPYC).", "rev-vdW-DF2 single point on a slab in our DFT code, with a search for lower electronic states, 3 runs (64 to 70 atoms): 19 to 421 s each on 16 vCPUs (AMD EPYC).", "r²SCAN+rVV10 single point on a slab in our DFT code, with a search for lower electronic states, 2 runs (64 to 70 atoms): 123 to 184 s each on 16 vCPUs (AMD EPYC).", "optB88-vdW single point on a slab in our DFT code, with a search for lower electronic states, 2 runs (64 to 70 atoms): 37 to 64 s each on 16 vCPUs (AMD EPYC).", "RPBE single point on a slab in our DFT code, with a search for lower electronic states, 2 runs (64 to 70 atoms): 32 to 52 s each on 16 vCPUs (AMD EPYC).", "searches for saddles and their ends with a learned potential, and not DFT (70 atoms): 20 s on one shared H100.", "rev-vdW-DF2 force constants of an adsorbate by finite differences in our DFT code (70 atoms): 612 s on 16 vCPUs (AMD EPYC)."]}